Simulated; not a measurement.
{"material": "amorphous Si₅₁Al₂₃B₁₆Ca₁₀ oxynitride with 29% N", "family": "silicate glasses and oxynitrides", "design": {"base": "Si", "second": "Ca", "second_percent": 10, "third": "Al", "third_percent": 23, "fourth": "B", "fourth_percent": 16, "nitrogen": 29}, "nominal_atomic_percent": {"Al": 9.24, "B": 6.43, "Ca": 4.02, "N": 17.35, "O": 42.48, "Si": 20.49}, "method": "One cell of this glass, which learned potentials quenched from the melt and DFT then relaxed. One cell's values scatter about the glass's. Springs kept the hot anions from pairing. So fast a quench leaves more disorder than a real glass has, and the composition may really crystallise or unmix. VASP then calculated the cells in r²SCAN+rVV10 at one k-point, without spin. A cell counts as relaxed if no force is over 0.15 eV/Å. A learned potential proposes how the ions follow a strain or a field, and directions in which it slides are pinned. That can leave one cell's modulus a fifth too high. The moduli are Voigt's averages, an upper bound. Neighbours are counted within 1.32 times the cation's usual distance to its three nearest anions, and their means are over the cations. The mean bond length averages each kind of bond's median. The formation energy is from the elements' crystals and molecules, whose runs had their own cutoff and k-meshes, with no correction. The electrons' responses are plain r²SCAN's. The spectrum is of independent electrons on a finer mesh, with the empty bands raised by HSE06's shift. Tauc's line is fitted where α is 30,000 to 200,000 per cm, and no gap is given where it ends well below the cells' lowest transitions. The index is at 633 nm, from ε∞ in a finite field, with that spectrum's dispersion.", "check_against_measurements": {"summary": "Against measurements on dense films and bulk glasses of oxides and oxynitrides, this method's mean error, and its root-mean-square error in a change, were: density 1% low and 5% (45 cases); Young's modulus 18% low and 21% (29 cases); index 1% high and 3% (34 cases); dielectric constant κ 3% low and 37% (76 cases); Tauc gap 13% low and 23% (31 cases, and 1 with no value). Over amorphous materials of all sorts, they were 1% high and 2% for 50 bond lengths, and 1% high and 13% for 53 coordination numbers. No formation energy or thermal conductivity was compared.", "properties": {"density": {"bar": "met", "least_change_taken_as_resolved": "12%"}, "Young's modulus": {"bar": "missed, with an error in a change of 21% (23% among films), against a bar of 11% and 64% for predicting no change", "least_change_taken_as_resolved": "26%"}, "refractive index": {"bar": "missed, with an error in a change of 4.1% among films, against a bar of 3.5% and 19% for predicting no change", "least_change_taken_as_resolved": "7%"}, "dielectric constant κ": {"bar": "missed, with an error in a change of 37% (45% among films), against a bar of 15% and 90% for predicting no change", "least_change_taken_as_resolved": "45%"}, "Tauc gap": {"bar": "missed, with an error in a change of 23%, against a bar of 9% and 39% for predicting no change", "least_change_taken_as_resolved": "26%"}, "mean bond length": {"bar": "missed, with an error in a change of 2.7% among films, against a bar of 2% and 22% for predicting no change", "least_change_taken_as_resolved": "4%"}, "mean coordination number": {"bar": "missed, with an error in a change of 13% (15% among films), against a bar of 10% and 69% for predicting no change", "least_change_taken_as_resolved": "17%"}}}, "caution": "Some of these results are doubtful; see the notes after them.", "atoms_in_the_cell": {"Al": 9, "B": 6, "Ca": 4, "N": 17, "O": 43, "Si": 21}, "density_g_per_cm3": 2.743, "youngs_modulus_gpa": 124.753, "mean_coordination": 4.15, "mean_bond_length_angstrom": 1.796, "formation_energy_ev_per_atom": -2.42, "bulk_modulus_gpa": 84.82, "shear_modulus_gpa": 49.708, "failures": [], "structure_from_the_learned_potential": {"cubic_cell_side_angstrom": 10.64, "positions_angstrom": {"Al": [[6.268, 0.742, 0.058], [0.348, 3.363, 10.028], [6.522, 3.355, 6.309], [3.062, 3.823, 4.632], [4.238, 1.285, 6.359], [6.423, 6.121, 10.614], [1.106, 6.295, 5.975], [10.058, 6.865, 8.134], [6.795, 6.436, 7.393]], "B": [[0.685, 9.042, 6.406], [8.322, 2.477, 10.256], [6.345, 0.792, 7.757], [9.946, 2.98, 2.035], [1.263, 4.176, 6.944], [4.18, 6.325, 3.372]], "Ca": [[2.311, 9.177, 3.474], [1.545, 6.162, 1.003], [2.12, 9.256, 9.683], [5.687, 1.054, 3.822]], "N": [[7.265, 10.369, 7.315], [3.361, 0.328, 10.403], [3.155, 0.525, 7.657], [2.686, 0.726, 2.563], [10.181, 9.915, 6.31], [8.65, 3.561, 2.354], [4.724, 10.037, 5.851], [8.496, 5.916, 7.973], [9.163, 3.431, 9.514], [6.084, 5.15, 6.19], [9.188, 8.553, 8.515], [3.457, 6.729, 2.286], [3.517, 8.276, 7.933], [6.906, 2.414, 10.41], [5.859, 1.837, 6.952], [6.018, 7.566, 1.02], [4.195, 2.882, 9.322]], "O": [[9.49, 10.377, 3.716], [3.57, 5.567, 8.62], [0.542, 5.412, 7.423], [1.938, 3.279, 3.449], [8.036, 5.538, 0.387], [10.582, 9.863, 10.46], [5.562, 0.593, 8.971], [10.46, 3.941, 1.053], [9.01, 1.425, 0.27], [3.923, 9.268, 1.746], [0.039, 1.959, 2.444], [8.708, 8.109, 0.643], [0.623, 6.826, 4.429], [1.984, 9.341, 5.941], [9.946, 6.018, 2.238], [5.377, 4.75, 0.179], [9.246, 1.655, 5.385], [5.286, 0.867, 1.558], [5.807, 6.817, 8.948], [8.272, 3.344, 7.003], [6.904, 2.904, 4.535], [7.374, 9.554, 2.354], [5.129, 7.058, 4.106], [7.128, 9.807, 4.743], [0.697, 8.155, 2.253], [0.593, 7.758, 6.933], [3.58, 7.474, 10.423], [9.472, 0.611, 8.502], [1.82, 4.358, 10.153], [0.341, 3.218, 6.45], [7.006, 5.305, 3.577], [1.029, 0.882, 4.532], [9.166, 4.261, 4.813], [2.113, 4.835, 5.786], [0.2, 7.225, 9.869], [6.572, 7.888, 6.455], [6.632, 4.219, 8.625], [4.302, 4.989, 3.963], [7.048, 9.886, 10.506], [8.932, 7.883, 3.753], [2.136, 3.505, 7.807], [0.787, 1.694, 9.958], [3.967, 2.401, 5.071]], "Si": [[5.738, 3.514, 9.843], [10.153, 0.738, 9.963], [1.536, 1.741, 3.181], [2.999, 4.104, 9.024], [9.066, 4.947, 1.409], [3.911, 1.135, 9.075], [5.809, 5.659, 4.654], [4.351, 7.758, 1.266], [3.737, 0.283, 1.364], [8.255, 9.345, 3.672], [4.147, 7.071, 8.865], [10.35, 7.301, 3.177], [8.274, 4.33, 8.4], [9.741, 8.459, 10.091], [7.899, 3.964, 3.816], [6.343, 9.432, 6.152], [7.233, 8.75, 0.952], [8.921, 9.967, 7.654], [9.505, 3.139, 5.928], [3.417, 9.578, 6.91], [10.197, 0.417, 5.009]]}}, "structure_relaxed_by_dft": {"cubic_cell_side_angstrom": 10.63, "positions_angstrom": {"Al": [[6.273, 0.739, 0.058], [0.343, 3.375, 10.022], [6.505, 3.343, 6.3], [3.064, 3.822, 4.619], [4.23, 1.287, 6.35], [6.427, 6.123, 10.599], [1.125, 6.296, 5.99], [10.056, 6.852, 8.138], [6.796, 6.428, 7.376]], "B": [[0.686, 9.028, 6.406], [8.312, 2.482, 10.257], [6.337, 0.787, 7.764], [9.927, 2.965, 2.035], [1.272, 4.166, 6.937], [4.17, 6.326, 3.358]], "Ca": [[2.313, 9.169, 3.477], [1.538, 6.156, 1.005], [2.103, 9.237, 9.599], [5.654, 1.04, 3.795]], "N": [[7.251, 10.348, 7.322], [3.324, 0.303, 10.384], [3.155, 0.506, 7.647], [2.686, 0.718, 2.57], [10.181, 9.907, 6.315], [8.628, 3.547, 2.345], [4.724, 10.031, 5.822], [8.493, 5.91, 7.956], [9.152, 3.435, 9.511], [6.076, 5.143, 6.184], [9.194, 8.543, 8.519], [3.449, 6.726, 2.269], [3.534, 8.252, 7.889], [6.899, 2.417, 10.412], [5.853, 1.825, 6.954], [6.014, 7.571, 1.015], [4.186, 2.876, 9.334]], "O": [[9.507, 10.355, 3.713], [3.582, 5.56, 8.608], [0.564, 5.404, 7.434], [1.94, 3.282, 3.435], [8.035, 5.541, 0.389], [10.58, 9.856, 10.464], [5.546, 0.596, 8.983], [10.45, 3.941, 1.057], [9.003, 1.431, 0.294], [3.915, 9.262, 1.75], [0.039, 1.947, 2.442], [8.708, 8.099, 0.663], [0.619, 6.83, 4.449], [1.988, 9.323, 5.921], [9.94, 6.009, 2.254], [5.373, 4.759, 0.185], [9.229, 1.65, 5.37], [5.27, 0.858, 1.536], [5.816, 6.81, 8.936], [8.259, 3.333, 6.992], [6.877, 2.897, 4.526], [7.368, 9.573, 2.349], [5.117, 7.065, 4.1], [7.139, 9.812, 4.744], [0.692, 8.156, 2.267], [0.602, 7.748, 6.946], [3.581, 7.484, 10.397], [9.456, 0.611, 8.511], [1.812, 4.369, 10.131], [0.336, 3.22, 6.442], [6.988, 5.303, 3.562], [1.039, 0.898, 4.545], [9.143, 4.258, 4.8], [2.119, 4.833, 5.771], [0.209, 7.213, 9.876], [6.573, 7.875, 6.433], [6.622, 4.213, 8.615], [4.293, 4.989, 3.959], [7.069, 9.881, 10.483], [8.907, 7.87, 3.757], [2.159, 3.493, 7.785], [0.783, 1.707, 9.954], [3.968, 2.403, 5.063]], "Si": [[5.732, 3.517, 9.844], [10.142, 0.741, 9.972], [1.533, 1.74, 3.178], [3.0, 4.101, 9.017], [9.055, 4.943, 1.42], [3.888, 1.129, 9.074], [5.796, 5.659, 4.649], [4.344, 7.758, 1.256], [3.716, 0.276, 1.351], [8.252, 9.345, 3.665], [4.157, 7.067, 8.847], [10.336, 7.296, 3.193], [8.267, 4.325, 8.386], [9.738, 8.451, 10.098], [7.875, 3.954, 3.803], [6.339, 9.424, 6.141], [7.231, 8.75, 0.953], [8.91, 9.953, 7.66], [9.491, 3.135, 5.915], [3.423, 9.564, 6.879], [10.197, 0.417, 5.012]]}}, "notes_on_the_results": {"known_limit": "Over the 6 cells of amorphous Si₅₁Al₂₃B₁₆Ca₁₀ oxynitride with 29% N, 2 of the 38 B atoms have only two neighbours. The learned potential's fast quench often leaves such atoms, so boron's coordination here, and the properties that depend on it, needn't be a real glass's."}, "run_times": ["melt and quench on the learned potential PET-MAD-S 1.6 (with VASP's single points, to correct its pressure), 6 runs (97 to 102 atoms): 6,095 to 7,608 s each on 4 vCPUs (AMD EPYC).", "r²SCAN+rVV10 relaxation in VASP, 6 runs (97 to 102 atoms): 194 to 420 s each on 16 vCPUs (AMD EPYC, Intel Xeon).", "r²SCAN response to a field in VASP, 4 runs (97 to 102 atoms): 770 to 1,255 s each on 16 vCPUs (AMD EPYC).", "r²SCAN+rVV10 force constants in VASP, 4 runs (97 to 102 atoms): 368 to 760 s each on 16 vCPUs (AMD EPYC, Intel Xeon).", "r²SCAN+rVV10 elastic constants in VASP, 6 runs (97 to 102 atoms): 667 to 954 s each on 16 vCPUs (AMD EPYC, Intel Xeon).", "HSE06 levels in VASP, 4 runs (97 to 102 atoms): 125 to 153 s each on 16 vCPUs (AMD EPYC).", "r²SCAN optical spectrum in VASP, 4 runs (97 to 102 atoms): 553 to 581 s each on 16 vCPUs (AMD EPYC)."]}